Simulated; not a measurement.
{"material": "amorphous Al₁O₁.₀₉N₀.₂₇ on InGaAs₂", "family": "amorphous insulators on silicon, germanium and other cubic channels", "design": {"channel": "InGaAs2", "host": "Al", "guest": null, "share": 0.4, "nitrogen": 0.2}, "what": "one periodic stack of amorphous Al₁O₁.₀₉N₀.₂₇ and InGaAs₂(001), with two interfaces", "formula": "Al75Ga24In24As40N23O90", "method": "A stack is periodic, with two abrupt interfaces on InGaAs₂(001), and has no native oxide, interlayer, hydrogen or fixed charge. Both of the channel's faces end in Ga and In. The insulator has just enough extra anions to take the electrons of the faces' cut bonds. The channel is an unstrained, ordered cell of eight atoms, and not a random alloy. The insulator was melted and quenched between the faces by the learned potential PET-MAD, with every mass set to 25 u, under restraints that keep the channel whole, its back bonds free of anions, the anions apart and the film unpolarised. Then r²SCAN relaxed it for up to about eight steps at one k-point, with the channel's inner planes held, and lined up the two sides by the potentials at their atoms. The insulator's edges are medians over 6 cells of the glass alone, which PET-MAD quenched and r²SCAN relaxed. They are from PBE0 with 1/ε∞ of exact exchange, in one snapshot of PET-MAD's zero-point and 300 K vibrations. The channel's edges are HSE06's at r²SCAN's lattice, with the valence edge raised as spin–orbit coupling raises r²SCAN's. The code is our DFT code, but for the channel's lattice and spin–orbit shift and the glass's ε∞, which are VASP's.", "check_against_measurements": {"summary": "This method failed its check, against internal photoemission from one group on 12 channels and photoemission from seven groups on silicon. Between channels, a change in the insulator's conduction edge over the channel's valence edge was 0.68 eV off (root mean square), where 0.5 was allowed and predicting no change gives 0.70. A change of insulator was 0.69 eV off for electrons, against 0.64, and 0.87 for holes, against 0.92. Without silica, both were about twice as far off as predicting no change. Against internal photoemission, the conduction edges of insulators other than silica lay 0.5 eV too low on silicon, on average, and 0.5 eV too high on germanium. Barriers for holes were 0.7 eV too high on average, and Al₂O₃'s and HfO₂'s on silicon 0.9 to 2.3 eV too high. Nine of the alloy channels weren't compared, SiGe among them. The channel's gap, which the barrier for electrons subtracts, is unchecked, as are the density, the permittivity and the bonds.", "properties": {}}, "caveats": ["The potential feels no long-range field, and it sets where the ions near the interface end up, and so the interface's dipole. Melting eight pairs again in r²SCAN moved their mean barriers by up to 0.7 eV, and the standard errors leave that out.", "A stack has a gap if r²SCAN gives it over 0.3 eV at its one k-point. The others are averaged in, and the mean is unsound if they are the majority.", "By our own rule, a cell is partly crystallised if its cations' strongest Bragg peak is over half a perfect crystal's. Glassy ones have 0.15 to 0.4 of it, and some lie between.", "The hybrid's gaps of these glasses can miss those of real films by about 2 eV either way. Silica's is 9.9 eV against a measured 8.9 (Afanas'ev and Stesmans, 2000)."], "against_photoemission": "This very pair wasn't compared. In the check's Al₂O₃ on InGaAs₂, the insulator's conduction edge over the channel's valence edge is 0.27 eV below one group's measured value, and the barrier for holes is 1.33 eV above what follows from that group's gap of the insulator. Nitrogen moves the valence edge, and this design may miss by another amount.", "this_stack": {"electron_barrier_ev": 2.664, "hole_barrier_ev": 2.743, "r2scan_gap_at_one_k_point_ev": 1.427}, "mean_of_all_stacks": {"electron_barrier_ev": 2.731, "hole_barrier_ev": 2.672, "percent_with_a_gap": 90.0}, "partly_crystallised": false, "strongest_bragg_peak_of_the_cations": 0.164, "mean_atom_of_the_channel_faces": {"bonds_to_insulator_anions": 2.25, "bonds_to_insulator_cations": 0.375, "bonds_along_the_face": 0.0, "share_with_under_four_bonds": 0.0}, "largest_force_left_ev_angstrom": 0.055, "quench_ps": 13.8, "structure_from_learned_potential": {"lattice_angstrom": [[11.782, 0.0, 0.0], [0.0, 11.782, 0.0], [0.0, 0.0, 32.018]], "sites_fractional": [["Ga", 0.97, 0.019, 0.4546], ["In", 0.2328, 0.1543, 0.464], ["Ga", 0.0296, 0.4754, 0.4514], ["In", 0.2117, 0.7352, 0.4637], ["Ga", 0.5347, 0.0025, 0.4602], ["In", 0.7032, 0.2199, 0.4612], ["Ga", 0.5302, 0.5508, 0.4605], ["In", 0.7706, 0.7173, 0.4691], ["As", 0.1414, 0.3458, 0.4104], ["As", 0.3944, 0.1067, 0.4132], ["As", 0.1011, 0.8814, 0.4166], ["As", 0.3803, 0.6401, 0.4165], ["As", 0.6144, 0.3886, 0.4175], ["As", 0.8583, 0.1372, 0.4092], ["As", 0.6381, 0.8622, 0.4169], ["As", 0.9013, 0.6161, 0.4146], ["Ga", 0.0016, 0.254, 0.3672], ["In", 0.2465, 0.9963, 0.3673], ["Ga", 0.9987, 0.7509, 0.3676], ["In", 0.2531, 0.4995, 0.3692], ["Ga", 0.4988, 0.2569, 0.3699], ["In", 0.7437, 0.9937, 0.3658], ["Ga", 0.5037, 0.7555, 0.3696], ["In", 0.7525, 0.5008, 0.3684], ["As", 0.1151, 0.125, 0.322], ["As", 0.385, 0.375, 0.322], ["As", 0.1151, 0.625, 0.322], ["As", 0.385, 0.875, 0.322], ["As", 0.6151, 0.125, 0.322], ["As", 0.885, 0.375, 0.322], ["As", 0.6151, 0.625, 0.322], ["As", 0.885, 0.875, 0.322], ["Ga", 0.0, 0.0, 0.276], ["In", 0.25, 0.25, 0.276], ["Ga", 0.0, 0.5, 0.276], ["In", 0.25, 0.75, 0.276], ["Ga", 0.5, 0.0, 0.276], ["In", 0.75, 0.25, 0.276], ["Ga", 0.5, 0.5, 0.276], ["In", 0.75, 0.75, 0.276], ["As", 0.1151, 0.375, 0.23], ["As", 0.385, 0.125, 0.23], ["As", 0.1151, 0.875, 0.23], ["As", 0.385, 0.625, 0.23], ["As", 0.6151, 0.375, 0.23], ["As", 0.885, 0.125, 0.23], ["As", 0.6151, 0.875, 0.23], ["As", 0.885, 0.625, 0.23], ["Ga", 0.0, 0.25, 0.184], ["In", 0.25, 0.0, 0.184], ["Ga", 0.0, 0.75, 0.184], ["In", 0.25, 0.5, 0.184], ["Ga", 0.5, 0.25, 0.184], ["In", 0.75, 0.0, 0.184], ["Ga", 0.5, 0.75, 0.184], ["In", 0.75, 0.5, 0.184], ["As", 0.1151, 0.125, 0.138], ["As", 0.385, 0.375, 0.138], ["As", 0.1151, 0.625, 0.138], ["As", 0.385, 0.875, 0.138], ["As", 0.6151, 0.125, 0.138], ["As", 0.885, 0.375, 0.138], ["As", 0.6151, 0.625, 0.138], ["As", 0.885, 0.875, 0.138], ["Ga", 0.9986, 0.0094, 0.091], ["In", 0.2451, 0.2559, 0.0913], ["Ga", 0.9828, 0.5161, 0.0922], ["In", 0.2455, 0.7565, 0.0881], ["Ga", 0.4914, 0.0087, 0.0934], ["In", 0.7509, 0.2524, 0.0926], ["Ga", 0.4896, 0.5114, 0.0933], ["In", 0.7481, 0.7505, 0.0928], ["As", 0.1072, 0.3961, 0.0495], ["As", 0.3827, 0.1287, 0.0446], ["As", 0.1136, 0.8964, 0.0413], ["As", 0.4038, 0.6494, 0.0409], ["As", 0.6112, 0.3868, 0.0532], ["As", 0.899, 0.1494, 0.0457], ["As", 0.622, 0.894, 0.0492], ["As", 0.873, 0.644, 0.0403], ["Ga", 0.0358, 0.2702, 0.9933], ["In", 0.2536, 0.0176, 0.9884], ["Ga", 0.9585, 0.8232, 0.9958], ["In", 0.2541, 0.5191, 0.0092], ["Ga", 0.5308, 0.2431, 0.0087], ["In", 0.7607, 0.0173, 0.0061], ["Ga", 0.5212, 0.8153, 0.9918], ["In", 0.7207, 0.5147, 0.0012], ["Al", 0.0795, 0.871, 0.7028], ["N", 0.7113, 0.1019, 0.6589], ["O", 0.2457, 0.0082, 0.5067], ["O", 0.4351, 0.0627, 0.5642], ["N", 0.6077, 0.4958, 0.9463], ["O", 0.5094, 0.4993, 0.5897], ["O", 0.6562, 0.2854, 0.9119], ["O", 0.0928, 0.6062, 0.5638], ["Al", 0.464, 0.4174, 0.7807], ["Al", 0.3054, 0.2815, 0.9359], ["Al", 0.5203, 0.6675, 0.6143], ["O", 0.6109, 0.0908, 0.7503], ["O", 0.1443, 0.7715, 0.8766], ["O", 0.2338, 0.6309, 0.6805], ["N", 0.6206, 0.6518, 0.4955], ["Al", 0.6579, 0.7779, 0.8933], ["O", 0.7427, 0.6116, 0.813], ["O", 0.2098, 0.8268, 0.9522], ["O", 0.1635, 0.5593, 0.7546], ["O", 0.0045, 0.1953, 0.5551], ["O", 0.5794, 0.8853, 0.8662], ["O", 0.7884, 0.2774, 0.6089], ["Al", 0.6054, 0.5615, 0.8338], ["Al", 0.025, 0.2811, 0.7882], ["O", 0.3544, 0.4164, 0.6497], ["O", 0.543, 0.7799, 0.6552], ["O", 0.5807, 0.0705, 0.9091], ["O", 0.1374, 0.5727, 0.478], ["O", 0.9621, 0.3835, 0.7543], ["N", 0.5756, 0.1291, 0.4916], ["O", 0.1566, 0.7976, 0.7442], ["Al", 0.0382, 0.5209, 0.6045], ["O", 0.8874, 0.4079, 0.6737], ["N", 0.3548, 0.8197, 0.8159], ["O", 0.4997, 0.7462, 0.5651], ["Al", 0.0086, 0.8858, 0.6157], ["N", 0.0038, 0.2349, 0.8481], ["N", 0.2202, 0.3573, 0.8929], ["O", 0.5498, 0.8772, 0.7756], ["Al", 0.8138, 0.6905, 0.6089], ["Al", 0.5065, 0.4394, 0.6439], ["O", 0.1411, 0.3726, 0.8052], ["Al", 0.0809, 0.1417, 0.6006], ["N", 0.0862, 0.9919, 0.5867], ["O", 0.4083, 0.2849, 0.5492], ["Al", 0.6352, 0.0404, 0.8594], ["O", 0.0926, 0.1296, 0.9725], ["Al", 0.2476, 0.763, 0.65], ["N", 0.8804, 0.9412, 0.962], ["Al", 0.8726, 0.5726, 0.6798], ["Al", 0.8881, 0.113, 0.5402], ["Al", 0.3388, 0.8416, 0.9268], ["Al", 0.9822, 0.0608, 0.9444], ["O", 0.4397, 0.2562, 0.8818], ["O", 0.1925, 0.271, 0.5121], ["Al", 0.6404, 0.0307, 0.7002], ["O", 0.6096, 0.2316, 0.5763], ["Al", 0.2766, 0.5438, 0.6381], ["Al", 0.6563, 0.2223, 0.6317], ["N", 0.9703, 0.3943, 0.4961], ["Al", 0.4178, 0.2051, 0.829], ["O", 0.7163, 0.8466, 0.5238], ["O", 0.7996, 0.2191, 0.5201], ["Al", 0.0429, 0.2643, 0.507], ["O", 0.8886, 0.6193, 0.525], ["N", 0.9094, 0.7985, 0.5809], ["O", 0.7271, 0.9095, 0.7141], ["Al", 0.2295, 0.3161, 0.6548], ["O", 0.5914, 0.4902, 0.7798], ["Al", 0.0955, 0.6468, 0.8472], ["N", 0.8816, 0.1726, 0.9224], ["Al", 0.5776, 0.7914, 0.5207], ["O", 0.3635, 0.4007, 0.8221], ["O", 0.3573, 0.4896, 0.7516], ["O", 0.2353, 0.3686, 0.9719], ["Al", 0.2436, 0.4797, 0.7939], ["O", 0.2632, 0.1806, 0.8256], ["O", 0.7946, 0.3607, 0.9691], ["O", 0.8251, 0.5683, 0.9416], ["O", 0.019, 0.3618, 0.9418], ["Al", 0.2987, 0.6184, 0.7293], ["Al", 0.1981, 0.092, 0.7851], ["O", 0.3941, 0.7166, 0.9022], ["O", 0.4743, 0.8921, 0.5009], ["Al", 0.8523, 0.0744, 0.6385], ["N", 0.3133, 0.0133, 0.7529], ["Al", 0.034, 0.6943, 0.7535], ["O", 0.6113, 0.6437, 0.8792], ["O", 0.3014, 0.665, 0.5198], ["N", 0.9853, 0.1796, 0.6467], ["Al", 0.4792, 0.0146, 0.7649], ["O", 0.5783, 0.3222, 0.657], ["Al", 0.4429, 0.8416, 0.6909], ["Al", 0.521, 0.6141, 0.9224], ["O", 0.779, 0.5207, 0.7227], ["Al", 0.5111, 0.1691, 0.542], ["Al", 0.9212, 0.1029, 0.8682], ["O", 0.6456, 0.7026, 0.7396], ["O", 0.1022, 0.8077, 0.6507], ["O", 0.6018, 0.424, 0.8578], ["Al", 0.3736, 0.9657, 0.5334], ["Al", 0.4626, 0.7539, 0.7803], ["Al", 0.2752, 0.0278, 0.6958], ["Al", 0.3163, 0.4624, 0.8694], ["Al", 0.3533, 0.6907, 0.8482], ["N", 0.0835, 0.1666, 0.758], ["O", 0.5551, 0.5722, 0.6616], ["O", 0.1624, 0.9617, 0.814], ["O", 0.5214, 0.4708, 0.5117], ["Al", 0.6342, 0.5523, 0.5437], ["O", 0.1548, 0.4643, 0.6284], ["O", 0.1218, 0.0098, 0.6962], ["O", 0.1846, 0.5799, 0.9508], ["Al", 0.8303, 0.9065, 0.5499], ["O", 0.5891, 0.7476, 0.9459], ["Al", 0.8752, 0.9073, 0.9], ["Al", 0.8924, 0.4697, 0.5347], ["N", 0.0178, 0.9887, 0.8914], ["N", 0.3392, 0.6708, 0.6144], ["Al", 0.6879, 0.842, 0.7614], ["N", 0.3969, 0.7363, 0.7302], ["Al", 0.2523, 0.8779, 0.7782], ["O", 0.7943, 0.0107, 0.8675], ["Al", 0.7497, 0.228, 0.95], ["Al", 0.1574, 0.9274, 0.5428], ["Al", 0.1543, 0.9229, 0.8682], ["O", 0.054, 0.1418, 0.4737], ["Al", 0.1636, 0.2779, 0.8487], ["O", 0.8301, 0.0346, 0.5821], ["N", 0.8219, 0.7661, 0.8841], ["O", 0.9079, 0.9363, 0.6546], ["O", 0.1301, 0.3466, 0.6961], ["Al", 0.4319, 0.9287, 0.8487], ["N", 0.7815, 0.7063, 0.6662], ["O", 0.0915, 0.8069, 0.5185], ["Al", 0.9173, 0.319, 0.6304], ["O", 0.2794, 0.4522, 0.5529], ["O", 0.3229, 0.1305, 0.9391], ["Al", 0.3499, 0.7357, 0.5637], ["Al", 0.7512, 0.4502, 0.9254], ["O", 0.5005, 0.2717, 0.7853], ["O", 0.7414, 0.4414, 0.5429], ["O", 0.0312, 0.5878, 0.8931], ["Al", 0.4299, 0.4322, 0.5499], ["Al", 0.0933, 0.1704, 0.7002], ["Al", 0.6423, 0.2143, 0.7774], ["O", 0.6807, 0.6414, 0.5878], ["Al", 0.2615, 0.2975, 0.5577], ["O", 0.4239, 0.4947, 0.9047], ["O", 0.9542, 0.4106, 0.5849], ["Al", 0.4681, 0.1508, 0.9214], ["O", 0.69, 0.1898, 0.8307], ["Al", 0.5318, 0.3834, 0.9137], ["Al", 0.9957, 0.7123, 0.5432], ["N", 0.9912, 0.6817, 0.8075], ["O", 0.995, 0.7381, 0.9495], ["Al", 0.0692, 0.461, 0.7248], ["O", 0.995, 0.5889, 0.7119], ["O", 0.9262, 0.5959, 0.6265], ["O", 0.1973, 0.2477, 0.6032], ["N", 0.4845, 0.0603, 0.8241], ["Al", 0.7013, 0.3135, 0.8603], ["Al", 0.9415, 0.305, 0.8986], ["O", 0.3104, 0.9389, 0.8854], ["O", 0.2897, 0.8687, 0.5627], ["O", 0.3115, 0.8911, 0.6687], ["O", 0.4974, 0.9769, 0.703], ["O", 0.4765, 0.6391, 0.8176], ["O", 0.2461, 0.1726, 0.6787], ["O", 0.7915, 0.8357, 0.7966], ["Al", 0.8395, 0.838, 0.689], ["Al", 0.8475, 0.7248, 0.8247], ["Al", 0.1988, 0.5593, 0.5276], ["Al", 0.6345, 0.6862, 0.6839], ["Al", 0.7, 0.5766, 0.7622], ["Al", 0.1412, 0.4443, 0.9324], ["O", 0.4127, 0.906, 0.9682], ["O", 0.4624, 0.2855, 0.9553], ["N", 0.2419, 0.5803, 0.8406], ["O", 0.9009, 0.9891, 0.5084], ["O", 0.6576, 0.1607, 0.9863], ["Al", 0.9081, 0.6584, 0.9148], ["O", 0.9548, 0.8083, 0.7223], ["Al", 0.7326, 0.2981, 0.5588], ["O", 0.7426, 0.2923, 0.7519], ["Al", 0.1328, 0.7128, 0.9304], ["Al", 0.8316, 0.379, 0.726], ["O", 0.8249, 0.388, 0.8797]]}, "structure_after_r2scan": {"lattice_angstrom": [[11.782, 0.0, 0.0], [0.0, 11.782, 0.0], [0.0, 0.0, 32.018]], "sites_fractional": [["Ga", 0.9736, 0.0063, 0.4547], ["In", 0.2412, 0.133, 0.4661], ["Ga", 0.0337, 0.4623, 0.4531], ["In", 0.2116, 0.7235, 0.4657], ["Ga", 0.5377, 0.9918, 0.4619], ["In", 0.7071, 0.2095, 0.4627], ["Ga", 0.5316, 0.5417, 0.4615], ["In", 0.765, 0.7246, 0.4626], ["As", 0.1467, 0.3395, 0.4102], ["As", 0.3985, 0.0991, 0.4132], ["As", 0.1032, 0.8709, 0.417], ["As", 0.3814, 0.6355, 0.4179], ["As", 0.6153, 0.3803, 0.4191], ["As", 0.8634, 0.1328, 0.4107], ["As", 0.6355, 0.861, 0.4145], ["As", 0.9051, 0.6107, 0.416], ["Ga", 0.0022, 0.2532, 0.3676], ["In", 0.2449, 0.9939, 0.3679], ["Ga", 0.9976, 0.7472, 0.3676], ["In", 0.2523, 0.4984, 0.3696], ["Ga", 0.499, 0.2549, 0.3702], ["In", 0.7464, 0.996, 0.3656], ["Ga", 0.4997, 0.7505, 0.3692], ["In", 0.7513, 0.4983, 0.3698], ["As", 0.1151, 0.125, 0.322], ["As", 0.385, 0.375, 0.322], ["As", 0.1151, 0.625, 0.322], ["As", 0.385, 0.875, 0.322], ["As", 0.6151, 0.125, 0.322], ["As", 0.885, 0.375, 0.322], ["As", 0.6151, 0.625, 0.322], ["As", 0.885, 0.875, 0.322], ["Ga", 0.0, 0.0, 0.276], ["In", 0.25, 0.25, 0.276], ["Ga", 0.0, 0.5, 0.276], ["In", 0.25, 0.75, 0.276], ["Ga", 0.5, 0.0, 0.276], ["In", 0.75, 0.25, 0.276], ["Ga", 0.5, 0.5, 0.276], ["In", 0.75, 0.75, 0.276], ["As", 0.1151, 0.375, 0.23], ["As", 0.385, 0.125, 0.23], ["As", 0.1151, 0.875, 0.23], ["As", 0.385, 0.625, 0.23], ["As", 0.6151, 0.375, 0.23], ["As", 0.885, 0.125, 0.23], ["As", 0.6151, 0.875, 0.23], ["As", 0.885, 0.625, 0.23], ["Ga", 0.0, 0.25, 0.184], ["In", 0.25, 0.0, 0.184], ["Ga", 0.0, 0.75, 0.184], ["In", 0.25, 0.5, 0.184], ["Ga", 0.5, 0.25, 0.184], ["In", 0.75, 0.0, 0.184], ["Ga", 0.5, 0.75, 0.184], ["In", 0.75, 0.5, 0.184], ["As", 0.1151, 0.125, 0.138], ["As", 0.385, 0.375, 0.138], ["As", 0.1151, 0.625, 0.138], ["As", 0.385, 0.875, 0.138], ["As", 0.6151, 0.125, 0.138], ["As", 0.885, 0.375, 0.138], ["As", 0.6151, 0.625, 0.138], ["As", 0.885, 0.875, 0.138], ["Ga", 0.0057, 0.002, 0.0903], ["In", 0.2477, 0.2526, 0.091], ["Ga", 0.9884, 0.5101, 0.0914], ["In", 0.2492, 0.7515, 0.0879], ["Ga", 0.4954, 0.0037, 0.0931], ["In", 0.7542, 0.2487, 0.0927], ["Ga", 0.4952, 0.5054, 0.0929], ["In", 0.7523, 0.7458, 0.0928], ["As", 0.1058, 0.3841, 0.0477], ["As", 0.3856, 0.1223, 0.0451], ["As", 0.1183, 0.8856, 0.0402], ["As", 0.4057, 0.6399, 0.0405], ["As", 0.6142, 0.3788, 0.0523], ["As", 0.8981, 0.1373, 0.046], ["As", 0.6203, 0.8824, 0.049], ["As", 0.8767, 0.6359, 0.0403], ["Ga", 0.0258, 0.2492, 0.9941], ["In", 0.2623, 0.0053, 0.9894], ["Ga", 0.9621, 0.806, 0.9957], ["In", 0.2593, 0.504, 0.0086], ["Ga", 0.5366, 0.2305, 0.0088], ["In", 0.763, 0.9987, 0.0059], ["Ga", 0.5194, 0.795, 0.9925], ["In", 0.7255, 0.5046, 1.0], ["Al", 0.0813, 0.8488, 0.7035], ["N", 0.7167, 0.0791, 0.6597], ["O", 0.2503, 0.9868, 0.5073], ["O", 0.4363, 0.0474, 0.5646], ["N", 0.6113, 0.4767, 0.9466], ["O", 0.5027, 0.4791, 0.5953], ["O", 0.6634, 0.2699, 0.9127], ["O", 0.1004, 0.5887, 0.5658], ["Al", 0.4668, 0.3944, 0.7813], ["Al", 0.3157, 0.2606, 0.9361], ["Al", 0.5228, 0.6376, 0.6146], ["O", 0.6145, 0.0684, 0.7511], ["O", 0.1478, 0.7512, 0.876], ["O", 0.2364, 0.6069, 0.6812], ["N", 0.6302, 0.6425, 0.493], ["Al", 0.6598, 0.7577, 0.8941], ["O", 0.7452, 0.59, 0.8131], ["O", 0.2118, 0.7904, 0.9536], ["O", 0.1669, 0.5362, 0.7553], ["O", 0.0112, 0.1746, 0.5549], ["O", 0.5809, 0.8649, 0.8675], ["O", 0.7915, 0.26, 0.6108], ["Al", 0.6082, 0.5408, 0.8342], ["Al", 0.0286, 0.2587, 0.7887], ["O", 0.3563, 0.3934, 0.6532], ["O", 0.546, 0.7541, 0.6549], ["O", 0.5921, 0.0519, 0.9104], ["O", 0.1375, 0.5613, 0.4801], ["O", 0.9657, 0.3621, 0.7553], ["N", 0.5775, 0.1189, 0.4925], ["O", 0.1586, 0.7761, 0.7448], ["Al", 0.0438, 0.4999, 0.6052], ["O", 0.8935, 0.3861, 0.6746], ["N", 0.3576, 0.7974, 0.8164], ["O", 0.5051, 0.7226, 0.5654], ["Al", 0.0139, 0.8649, 0.6166], ["N", 0.0081, 0.2125, 0.8486], ["N", 0.2256, 0.3321, 0.8937], ["O", 0.5532, 0.8535, 0.7764], ["Al", 0.8198, 0.6673, 0.6085], ["Al", 0.5083, 0.4154, 0.6473], ["O", 0.1452, 0.3491, 0.806], ["Al", 0.087, 0.121, 0.601], ["N", 0.0914, 0.9711, 0.5876], ["O", 0.4156, 0.2719, 0.5498], ["Al", 0.6386, 0.0176, 0.8599], ["O", 0.0927, 0.1114, 0.9738], ["Al", 0.2507, 0.7392, 0.6513], ["N", 0.8827, 0.923, 0.9624], ["Al", 0.8769, 0.5512, 0.6802], ["Al", 0.8922, 0.0949, 0.5411], ["Al", 0.337, 0.8165, 0.928], ["Al", 0.9857, 0.041, 0.9448], ["O", 0.4459, 0.234, 0.8821], ["O", 0.2, 0.2512, 0.5131], ["Al", 0.6447, 0.008, 0.701], ["O", 0.6137, 0.2115, 0.5784], ["Al", 0.2809, 0.5206, 0.6388], ["Al", 0.6609, 0.2011, 0.6336], ["N", 0.9762, 0.3743, 0.496], ["Al", 0.4218, 0.182, 0.8295], ["O", 0.7197, 0.834, 0.5244], ["O", 0.8024, 0.2002, 0.5217], ["Al", 0.0507, 0.2456, 0.5073], ["O", 0.894, 0.594, 0.5297], ["N", 0.9145, 0.779, 0.5816], ["O", 0.7313, 0.8869, 0.7148], ["Al", 0.2328, 0.2941, 0.656], ["O", 0.5944, 0.4672, 0.7801], ["Al", 0.0976, 0.6277, 0.8467], ["N", 0.8853, 0.1528, 0.9225], ["Al", 0.5823, 0.7749, 0.522], ["O", 0.3665, 0.3781, 0.8226], ["O", 0.3601, 0.4652, 0.752], ["O", 0.2496, 0.3474, 0.9732], ["Al", 0.2466, 0.4565, 0.7944], ["O", 0.2679, 0.1574, 0.8258], ["O", 0.7995, 0.3407, 0.9705], ["O", 0.8287, 0.5465, 0.9422], ["O", 0.024, 0.339, 0.9422], ["Al", 0.3024, 0.5939, 0.7297], ["Al", 0.2014, 0.0695, 0.7853], ["O", 0.3986, 0.6949, 0.9028], ["O", 0.4809, 0.8773, 0.5021], ["Al", 0.8577, 0.0527, 0.6395], ["N", 0.3174, 0.9906, 0.7534], ["Al", 0.0361, 0.6721, 0.7536], ["O", 0.6137, 0.624, 0.8795], ["O", 0.3069, 0.6486, 0.52], ["N", 0.9902, 0.1576, 0.647], ["Al", 0.4833, 0.9909, 0.7656], ["O", 0.5803, 0.2974, 0.6597], ["Al", 0.4476, 0.8177, 0.6909], ["Al", 0.5239, 0.5937, 0.9227], ["O", 0.7832, 0.4988, 0.7231], ["Al", 0.514, 0.1541, 0.5436], ["Al", 0.9244, 0.0818, 0.8687], ["O", 0.6508, 0.6803, 0.7396], ["O", 0.1059, 0.7853, 0.6515], ["O", 0.6058, 0.4038, 0.8583], ["Al", 0.378, 0.947, 0.5346], ["Al", 0.4649, 0.7312, 0.7807], ["Al", 0.278, 0.0044, 0.6963], ["Al", 0.3189, 0.4401, 0.8699], ["Al", 0.3559, 0.6684, 0.8489], ["N", 0.0865, 0.1439, 0.7586], ["O", 0.5617, 0.5473, 0.6641], ["O", 0.1659, 0.9402, 0.8144], ["O", 0.5294, 0.4671, 0.5149], ["Al", 0.6553, 0.5417, 0.539], ["O", 0.1592, 0.4406, 0.6291], ["O", 0.1251, 0.987, 0.697], ["O", 0.1848, 0.5528, 0.9504], ["Al", 0.8369, 0.888, 0.5504], ["O", 0.5921, 0.7282, 0.9469], ["Al", 0.8782, 0.8865, 0.9005], ["Al", 0.8991, 0.4459, 0.5359], ["N", 0.0207, 0.9677, 0.8921], ["N", 0.3418, 0.6494, 0.6152], ["Al", 0.691, 0.8188, 0.7617], ["N", 0.4002, 0.7126, 0.7304], ["Al", 0.2551, 0.8556, 0.7787], ["O", 0.7984, 0.9899, 0.8676], ["Al", 0.7549, 0.2086, 0.9507], ["Al", 0.1622, 0.907, 0.5439], ["Al", 0.1563, 0.9017, 0.8684], ["O", 0.0628, 0.1259, 0.4729], ["Al", 0.1681, 0.2538, 0.8492], ["O", 0.8363, 0.0153, 0.583], ["N", 0.823, 0.7462, 0.8846], ["O", 0.9133, 0.915, 0.6555], ["O", 0.1326, 0.3236, 0.697], ["Al", 0.4332, 0.9061, 0.8498], ["N", 0.7858, 0.6845, 0.6659], ["O", 0.0949, 0.7874, 0.5192], ["Al", 0.923, 0.2977, 0.6313], ["O", 0.2848, 0.4356, 0.5529], ["O", 0.3317, 0.1099, 0.9396], ["Al", 0.3553, 0.7156, 0.5648], ["Al", 0.7548, 0.4271, 0.9262], ["O", 0.5037, 0.2488, 0.7857], ["O", 0.7474, 0.4195, 0.542], ["O", 0.0321, 0.5762, 0.8931], ["Al", 0.437, 0.4193, 0.5519], ["Al", 0.097, 0.1482, 0.701], ["Al", 0.6461, 0.1929, 0.7776], ["O", 0.6869, 0.6175, 0.5869], ["Al", 0.2684, 0.2816, 0.5585], ["O", 0.4269, 0.4729, 0.9049], ["O", 0.9607, 0.3881, 0.5856], ["Al", 0.4771, 0.1299, 0.9218], ["O", 0.6937, 0.1706, 0.831], ["Al", 0.5367, 0.3644, 0.9138], ["Al", 0.0001, 0.6906, 0.5442], ["N", 0.9924, 0.66, 0.8075], ["O", 0.9955, 0.7187, 0.95], ["Al", 0.0725, 0.4388, 0.7253], ["O", 0.9988, 0.5668, 0.7124], ["O", 0.9312, 0.5735, 0.6271], ["O", 0.2039, 0.2271, 0.6036], ["N", 0.4888, 0.0374, 0.8254], ["Al", 0.7063, 0.294, 0.8606], ["Al", 0.9465, 0.2843, 0.8985], ["O", 0.3107, 0.9154, 0.8866], ["O", 0.2955, 0.849, 0.5635], ["O", 0.3155, 0.8678, 0.6693], ["O", 0.5031, 0.952, 0.7036], ["O", 0.4791, 0.6167, 0.8181], ["O", 0.2492, 0.1497, 0.6793], ["O", 0.793, 0.8149, 0.7975], ["Al", 0.8427, 0.816, 0.6892], ["Al", 0.8496, 0.7038, 0.825], ["Al", 0.2043, 0.5439, 0.5287], ["Al", 0.6391, 0.6636, 0.6841], ["Al", 0.7025, 0.5537, 0.7624], ["Al", 0.1512, 0.413, 0.9353], ["O", 0.4117, 0.8864, 0.9685], ["O", 0.4707, 0.2655, 0.9552], ["N", 0.2441, 0.5579, 0.8411], ["O", 0.9056, 0.9727, 0.5084], ["O", 0.6613, 0.1443, 0.9874], ["Al", 0.9084, 0.6397, 0.9154], ["O", 0.9568, 0.7851, 0.7225], ["Al", 0.7358, 0.2791, 0.5606], ["O", 0.747, 0.2691, 0.7516], ["Al", 0.1305, 0.6843, 0.9291], ["Al", 0.8363, 0.3576, 0.7265], ["O", 0.8302, 0.3682, 0.8801]]}, "definitions": "The barrier for holes is the channel's valence edge less the insulator's, and that for electrons is the insulator's conduction edge less the channel's. By our own rule, the glass's valence edge passes over one filled level for every 20 anions, which in oxides usually puts it 0.2 to 0.7 eV under the highest, and with nitrogen can put it further. Its conduction edge passes over up to as many empty levels that are spread over fewer than ten atoms.", "run_times": ["r²SCAN and HSE06 on the channel's crystal in our DFT code (8 atoms): 279 s on 16 vCPUs (AMD EPYC).", "melt, quench and vibrations of the glass with PET-MAD, 6 runs (130 atoms): 1,934 to 3,005 s each on 4 vCPUs (AMD EPYC).", "r²SCAN relaxation of the glass in our DFT code, 6 runs (130 atoms): 76 to 394 s each on 16 vCPUs (AMD EPYC, Intel Xeon).", "levels of the glass in our DFT code, once with HSE06 and twice with dielectric-dependent PBE0, 6 runs (130 atoms): 138 to 437 s each on 16 vCPUs (AMD EPYC, Intel Xeon).", "melt and quench of the insulator on the channel with PET-MAD, 10 runs (276 atoms): 1,224 to 3,676 s each on 16 vCPUs (AMD EPYC).", "r²SCAN relaxation of the stack in our DFT code, 10 runs (276 atoms): 191 to 1,202 s each on 16 vCPUs (AMD EPYC, Intel Xeon)."]}